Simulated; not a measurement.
{"formula": "K4HI2Cl", "space_group": "P2/m", "property": "orbital make-up of the electronic states", "method": {"name": "r²SCAN+rVV10, with Löwdin's projections of the states", "program": "our DFT code", "known_error": "In our tests on 61 crystals, our DFT code and VASP agreed within 0.05 eV on a centre and 1 point on a share nine times in ten, but another choice of orbitals often changes a share by 10 to 60% of itself, and typically moves a centre by 0.1 eV, or by 0.3 for an early metal's d and 0.7 for a metal's p."}, "notes": ["Our DFT code projects the states on free atoms' orbitals, made orthogonal by Löwdin's method, and our own script averages over energy, so counts and shares are approximate.", "A shell's centre is the mean energy of the middle 80% of its filled states, over all its element's atoms, and its marks are the means around their 10% and 90% points. Its count includes its share of the bonds, so a formally empty shell has one too.", "Energies are from the valence-band top, and states are counted down to −12 eV, or −17 for K 3p, I 5p and Cl 3p. A shell may have gaps between its marks, so its centre is a mean and needn't be a level. Weight in a distant band can pull a mark far out, and the centre too.", "The shares of the highest filled and the lowest empty state are means over any states that are degenerate with them. Those within 0.3 eV can differ, since a flatter band nearby can outweigh that state.", "These states are calculated without spin–orbit coupling, which would split I 5p.", "The remaining notes are on the crystal's structure and ground state.", "The gap in r²SCAN+rVV10 is typically 20 to 30% too narrow, by our tests."], "caution": "Some of these results are doubtful; see the notes after them.", "structure": {"cell": {"a": 7.965, "b": 4.603, "c": 8.045, "beta": 109.18}, "sites": [["K", "2m", 0.2538, 0, 0.787], ["K", "2n", 0.2303, 0.5, 0.2106], ["H", "1a", 0, 0, 0], ["I", "1f", 0, 0.5, 0.5], ["I", "1g", 0.5, 0, 0.5], ["Cl", "1e", 0.5, 0.5, 0]], "relaxed_in": "r²SCAN+rVV10", "starting_structure": "a calculated one from the Alexandria database"}, "values": {"filled_shells": {"K 3p": {"electrons_per_atom": 6.0, "centre_eV": -12.99, "lower_mark_eV": -13.1, "upper_mark_eV": -12.9}, "H 1s": {"electrons_per_atom": 1.6, "centre_eV": -0.11, "lower_mark_eV": -0.3, "upper_mark_eV": 0.0}, "I 5p": {"electrons_per_atom": 5.7, "centre_eV": -1.28, "lower_mark_eV": -1.8, "upper_mark_eV": -0.7}, "Cl 3p": {"electrons_per_atom": 5.8, "centre_eV": -2.57, "lower_mark_eV": -2.7, "upper_mark_eV": -2.3}}, "shares_within_0.3_eV_of_the_valence_band_top_percent": {"H 1s": 77, "I 5p": 7, "Cl 3p": 1, "the rest": 16}, "shares_within_0.3_eV_of_the_conduction_band_bottom_percent": {"I 5p": 3, "H 1s": 1, "Cl 3p": 1, "the rest": 95}, "shares_of_the_highest_filled_state_percent": {"H 1s": 87, "I 5p": 2, "Cl 3p": 1, "the rest": 10}, "shares_of_the_lowest_empty_state_percent": {"I 5p": 4, "the rest": 96}}, "ground_state": {"method": "r²SCAN+rVV10", "program": "our DFT code", "energy_above_hull_meV_per_atom": 43, "magnetic_order": "none"}, "notes_on_the_results": {"notes": ["The highest energy at which K 3p holds most of the states is −12.83 eV, and the next band begins 1.40 eV above that.", "The rest of the states lies in shells that aren't named, such as most elements' outer s, or in no orbital, as between the atoms. At the conduction-band bottom it is so large that the named shells are a poor description. Most metals' empty p shells aren't projected on, so their neighbours' counts and shares take in part of that weight."]}, "run_times": {"this_property": ["Our DFT code, r²SCAN+rVV10 single point with density of states (8 atoms, 96 k-points, 768-point k-mesh for the density of states): 50 s on 16 vCPUs (Intel Xeon)."]}}